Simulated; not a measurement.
{"formula": "K4EuP2S8", "space_group": "Ibam", "property": "magnetic ground state among collinear orders", "method": {"name": "r²SCAN+rVV10", "program": "dft", "known_error": "On compounds whose moments are Eu's in our tests, it told rightly whether a magnet has a net moment or is an antiferromagnet in 40 of 65, gave a net moment to 25 of the 51 antiferromagnets, and gave moments to all 6 that have no magnetic order. Its competing phases and elements may have used one too. Put on one zero, their energies agreed within 0.13 meV per atom in nine of ten, but about one magnetic run in fifty ended in another state."}, "notes": ["The moments are spins alone, and a site's is that within a sphere whose radius is about 0.4 of its atom's shortest bond.", "r²SCAN can make the volume of a compound of divalent Eu 5% too small.", "r²SCAN puts europium's filled 4f states too high, so the real gap may be much wider than r²SCAN's."], "caution": "Some of these results are doubtful; see the notes after them.", "values": {"magnetic_order": "ferromagnetic", "kind_of_order_is_decided_in_this_method": false, "net_moment_μB_per_formula_unit": 7.0, "magnetisation_T": 0.21, "site_moments_μB": {"Eu": 6.87}, "list_of_orders": [{"order": "parallel spins", "energy_meV_per_magnetic_atom": 0}, {"order": "spins opposed in none of the Eu–Eu pairs at 4.84 Å, none at 8.72 Å and all at 10.00 Å", "energy_meV_per_magnetic_atom": 0.0}, {"order": "spins opposed in none of the Eu–Eu pairs at 4.84 Å, all at 8.72 Å and half at 10.00 Å", "energy_meV_per_magnetic_atom": 0.0}, {"order": "spins opposed in half of the Eu–Eu pairs at 4.84 Å, none at 8.72 Å and half at 10.00 Å", "energy_meV_per_magnetic_atom": 0.3}, {"order": "spins opposed in all of the Eu–Eu pairs at 4.84 Å, all at 8.72 Å and half at 10.00 Å", "energy_meV_per_magnetic_atom": 0.6}]}, "structure": {"cell": {"a": 8.722, "b": 17.993, "c": 9.676}, "sites": [["K", "8g", 0, 0.2425, 0.25], ["K", "8j", 0.122, 0.4175, 0], ["Eu", "4a", 0, 0, 0.25], ["P", "8j", 0.2042, 0.1292, 0], ["S", "8j", 0.0267, 0.8949, 0], ["S", "8j", 0.2457, 0.2403, 0], ["S", "16k", 0.2026, 0.4195, 0.3289]], "relaxed_in": "r²SCAN+rVV10", "starting_structure": "a measured one from the Crystallography Open Database"}, "ground_state": {"method": "r²SCAN+rVV10", "program": "dft", "energy_above_hull_meV_per_atom": 0}, "notes_on_the_results": {"notes": ["By their coarse meshes of k-points, the list's energies can be several meV off.", "The lowest orders that were compared lie within 1 meV per magnetic atom of each other, so in this method the crystal would order only below about 10 K, if at all, unless other pairs of spins couple more strongly.", "The magnetic order is undecided, since the lowest states are too close to rank with confidence. One of them has opposed spins and no net moment, and the values are for another.", "This is the lowest state found from eight collinear starts. The list's distances and energies, per Eu, are from rougher runs with fewer k-points, on the structure relaxed from parallel spins. With the full k-points, and relaxed only where that promised a gain, the best other state lies within 0.1 meV per Eu of it. The list leaves out further states, from +0.3 up."]}}